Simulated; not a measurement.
{"formula": "C17H17N3Zn", "space_group": "C2/c", "property": "refractive index and optical absorption", "method": {"name": "r²SCAN+rVV10 by independent particles, moved to HSE06's gap, without excitons, local fields, phonons or spin–orbit coupling", "program": "dft", "known_error": "In our tests on three crystals of molecules or rare-gas atoms the refractive index was 6 to 9% too high, partly because their relaxed cells are denser than the measured ones."}, "notes": ["Local fields, which are strong in a molecule or a molecular ion, would lower the index most along its bonds, and can halve the birefringence.", "The onsets rest on HSE06's gap, which is too narrow in such crystals, and leave out excitons, which lower a real edge and so take back much of that error, or reverse it. In our two tests, that gap lay 0.3 and 0.4 eV above the measured edge of absorption.", "Coordinates of k are in the reciprocal axes of the conventional cell."], "caution": "The crystal's structure or ground state is in some doubt; see the notes after the results.", "structure": {"cell": {"a": 17.254, "b": 8.924, "c": 11.658, "beta": 128.33}, "sites": [["N", "4e", 0, 0.0274, 0.25], ["N", "8f", 0.0928, 0.192, 0.1812], ["H", "4e", 0, 0.5951, 0.25], ["H", "8f", 0.0878, 0.2642, 0.6782], ["H", "8f", 0.0962, 0.3841, 0.5162], ["H", "8f", 0.1352, 0.4749, 0.4267], ["H", "8f", 0.1298, 0.4019, 0.157], ["H", "8f", 0.1514, 0.1379, 0.6123], ["H", "8f", 0.1806, 0.295, 0.4992], ["H", "8f", 0.2277, 0.3094, 0.0812], ["H", "8f", 0.2375, 0.0297, 0.0576], ["Zn", "4e", 0, 0.2741, 0.25], ["C", "4e", 0, 0.7166, 0.25], ["C", "8f", 0.0479, 0.0485, 0.7116], ["C", "8f", 0.0494, 0.2048, 0.7104], ["C", "8f", 0.0991, 0.0435, 0.1717], ["C", "8f", 0.1142, 0.3653, 0.4419], ["C", "8f", 0.1379, 0.2825, 0.1489], ["C", "8f", 0.1499, 0.0183, 0.6256], ["C", "8f", 0.1922, 0.2303, 0.1059], ["C", "8f", 0.1976, 0.0767, 0.0934]], "relaxed_in": "r²SCAN+rVV10", "starting_structure": "a measured one from the Crystallography Open Database"}, "values": {"refractive_index_at_long_wavelengths": 1.89, "electronic_permittivity": 3.56, "refractive_index_at_589_nm": 2.0, "refractive_index_at_589_nm_by_polarisation": {"at 56° from c": 1.62, "along b": 2.15, "at 18° from a": 2.17}, "birefringence_at_long_wavelengths": 0.453, "birefringence_at_589_nm": 0.548, "abbe_number": null, "onset_of_direct_absorption_at_1_per_μm_eV": 2.67, "onset_above_band_gap_eV": 0.02, "onset_of_direct_absorption_at_10_per_μm_eV": 2.73, "direct_absorption_at_589_nm_per_μm": 0, "efficiency_of_an_ideal_solar_cell_0.5_μm_thick_by_direct_absorption_percent": 8.3}, "ground_state": {"method": "r²SCAN+rVV10", "program": "dft", "energy_above_hull_meV_per_atom": 199, "magnetic_order": "none"}, "notes_on_the_results": {"notes": ["Every transition is moved up by 0.80 eV, which makes the least direct gap 2.67 eV, as in HSE06. The band gap in HSE06 is 2.65 eV, and without phonons nothing is absorbed between the two.", "The transition across r²SCAN+rVV10's least direct gap, at the zone-boundary point k = (1, 0, 0), is weak: its Kane energy 2|p|²/m is 0.11 eV, as a mean over polarisations. That is summed over the 2 transitions within about 0.03 eV of the lowest. The first transition at that point whose mean Kane energy is 1 eV or more lies 1.52 eV higher. But absorption is strong just above that gap, so the transition across the least direct gap doesn't describe the edge.", "Some polarisation reaches 1 per μm at 2.67 eV, and at 2.93 eV all of them do, a spread of 0.26 eV. The first polarisation lies along b and the last at 50° from c, 90° apart.", "Up to 10 eV, the mean ε₂, smoothed by 0.1 eV, has 7 peaks, of which the lowest in energy and the most prominent are 1.5 at 2.8 eV, 6.0 at 4.3 eV, 3.1 at 5.1 eV and 3.1 at 5.9 eV.", "The mean index rises by 0.1818 from 656 to 486 nm, for an Abbe number of 5.5, which doesn't count, since the crystal absorbs at or near those wavelengths.", "Sunlight (AM1.5G) offers 4.5 mA/cm² above the band gap of 2.65 eV, of which a film 500 nm thick on a mirror, with no reflection at its front, absorbs 3.9. With only the radiative loss of a perfect absorber with that gap, a film's efficiency would be 8.3%.", "The remaining notes are on the crystal's structure and ground state.", "Its volume ends 5% smaller than in the measured structure from which it began. The calculation leaves out thermal and zero-point expansion.", "In our tests on crystals of molecules, so narrow a gap in r²SCAN+rVV10 was typically 25 to 40% narrower than HSE06's, which may itself be too narrow."]}, "run_times": {"this_property": ["HSE06 single point with band energies (76 atoms, 16 k-points, bands at 3 k-points): 56 s on 32 vCPUs (Intel Xeon).", "r²SCAN+rVV10 single point with independent-particle optics (76 atoms, 30 k-points, 288 bands, k·p interpolation between the k-points): 31 s on 16 vCPUs (AMD EPYC).", "r²SCAN+rVV10 single point with independent-particle optics (76 atoms, 30 k-points, 1 k-point for the optics, 97 empty bands): 63 s on 16 vCPUs (Intel Xeon).", "Together these used 55 vCPU-minutes."]}}